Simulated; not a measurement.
{"formula": "GaVO3", "space_group": "P2_1/m", "property": "infrared spectrum", "method": {"name": "r²SCAN+U (U = 1 eV on V), from the harmonic vibrations at Γ and the Born charges, with those charges from Berry phases, and with the electronic permittivity in HSE06", "program": "dft", "known_error": "In our tests of r²SCAN on 200 measured infrared and Raman lines of 41 crystals, half of the frequencies were within 1.6% and nine in ten within 7%, soft ones worst, but no intensity was compared with a measurement; none of those tests was on a magnet."}, "notes": ["In our tests HSE06's electronic permittivity was 5% below the measured one in MnO, and 7 to 25% below PBEsol+U's in four oxides.", "By symmetry, the optical modes are 10Ag + 5Bg, seen in Raman spectra alone; and 4Au + 8Bu, seen in infrared spectra alone.", "Only a few kinds of bond are examined in naming a mode's motion, so it may also stretch others.", "The magnetic order has less symmetry than the atoms, and the modes are averaged over its domains, so any splitting that it causes is left out.", "The lines are at their harmonic, transverse frequencies. Stability away from Γ wasn't calculated. Intensities are areas, averaged over directions and for a mole of the formula as it's written. A relative one has the largest as 100, and is null where symmetry forbids the line. Brackets give the direction of the field that is absorbed. Only the main shares of the kinetic energy are given.", "The remaining notes are on the crystal's structure and ground state.", "In our tests on oxides, the gap in r²SCAN with a U missed measured ones by 0.5 eV on average, and was about as often too wide as too narrow.", "r²SCAN+U can choose the wrong magnetic order, or give one to a crystal that really has none."], "caution": "Some of these results are doubtful; see the notes after them.", "values": {"infrared_active_lines": 12, "strongest_line_cm-1": 444, "its_intensity_km_per_mol": 830, "total_intensity_km_per_mol": 3324, "highest_polar_longitudinal_frequency_cm-1": 777, "lines": [{"frequency_cm-1": 124, "symmetry": "Au (∥ b)", "relative_intensity": 0, "raman_active": false, "kinetic_energy": "Ga 40%, V 38%, O 21%"}, {"frequency_cm-1": 135, "symmetry": "Ag", "relative_intensity": null, "raman_active": true, "kinetic_energy": "Ga 84%"}, {"frequency_cm-1": 167, "symmetry": "Bu (⊥ b)", "relative_intensity": 4, "raman_active": false, "kinetic_energy": "O 51%, V 31%, Ga 18%"}, {"frequency_cm-1": 186, "symmetry": "Bg", "relative_intensity": null, "raman_active": true, "kinetic_energy": "Ga 78%"}, {"frequency_cm-1": 225, "symmetry": "Bg", "relative_intensity": null, "raman_active": true, "kinetic_energy": "V 80%"}, {"frequency_cm-1": 231, "symmetry": "Ag", "relative_intensity": null, "raman_active": true, "kinetic_energy": "Ga 69%, O 25%"}, {"frequency_cm-1": 245, "symmetry": "Bu (⊥ b)", "relative_intensity": 33, "raman_active": false, "kinetic_energy": "Ga 52%, O 27%, V 21%", "motion": "stretches Ga–O"}, {"frequency_cm-1": 289, "symmetry": "Ag", "relative_intensity": null, "raman_active": true, "kinetic_energy": "V 90%"}, {"frequency_cm-1": 300, "symmetry": "Bu (⊥ b)", "relative_intensity": 30, "raman_active": false, "kinetic_energy": "O 47%, V 32%, Ga 21%", "motion": "stretches Ga–O"}, {"frequency_cm-1": 332, "symmetry": "Au (∥ b)", "relative_intensity": 6, "raman_active": false, "kinetic_energy": "O 97%"}, {"frequency_cm-1": 348, "symmetry": "Ag", "relative_intensity": null, "raman_active": true, "kinetic_energy": "O 92%"}, {"frequency_cm-1": 376, "symmetry": "Bg", "relative_intensity": null, "raman_active": true, "kinetic_energy": "O 99%"}, {"frequency_cm-1": 405, "symmetry": "Ag", "relative_intensity": null, "raman_active": true, "kinetic_energy": "V 84%"}, {"frequency_cm-1": 413, "symmetry": "Bu (⊥ b)", "relative_intensity": 7, "raman_active": false, "kinetic_energy": "O 92%"}, {"frequency_cm-1": 434, "symmetry": "Ag", "relative_intensity": null, "raman_active": true, "kinetic_energy": "O 85%", "motion": "stretches Ga–O"}, {"frequency_cm-1": 444, "symmetry": "Au (∥ b)", "relative_intensity": 100, "raman_active": false, "kinetic_energy": "O 71%, V 28%"}, {"frequency_cm-1": 470, "symmetry": "Bg", "relative_intensity": null, "raman_active": true, "kinetic_energy": "O 89%"}, {"frequency_cm-1": 476, "symmetry": "Ag", "relative_intensity": null, "raman_active": true, "kinetic_energy": "O 83%"}, {"frequency_cm-1": 478, "symmetry": "Bu (⊥ b)", "relative_intensity": 79, "raman_active": false, "kinetic_energy": "O 72%, V 26%"}, {"frequency_cm-1": 493, "symmetry": "Bu (⊥ b)", "relative_intensity": 89, "raman_active": false, "kinetic_energy": "O 73%, Ga 18%", "motion": "stretches Ga–O"}, {"frequency_cm-1": 536, "symmetry": "Ag", "relative_intensity": null, "raman_active": true, "kinetic_energy": "O 97%"}, {"frequency_cm-1": 566, "symmetry": "Ag", "relative_intensity": null, "raman_active": true, "kinetic_energy": "O 92%"}, {"frequency_cm-1": 592, "symmetry": "Bu (⊥ b)", "relative_intensity": 2, "raman_active": false, "kinetic_energy": "O 82%, V 16%"}, {"frequency_cm-1": 675, "symmetry": "Au (∥ b)", "relative_intensity": 45, "raman_active": false, "kinetic_energy": "O 82%, Ga 17%", "motion": "stretches Ga–O"}, {"frequency_cm-1": 702, "symmetry": "Ag", "relative_intensity": null, "raman_active": true, "kinetic_energy": "O 94%", "motion": "stretches Ga–O"}, {"frequency_cm-1": 704, "symmetry": "Bu (⊥ b)", "relative_intensity": 6, "raman_active": false, "kinetic_energy": "O 99%", "motion": "stretches Ga–O"}, {"frequency_cm-1": 739, "symmetry": "Bg", "relative_intensity": null, "raman_active": true, "kinetic_energy": "O 89%", "motion": "stretches Ga–O"}]}, "structure": {"cell": {"a": 5.068, "b": 3.118, "c": 7.317, "beta": 100.73}, "sites": [["Ga", "2e", 0.1533, 0.25, 0.1538], ["V", "2e", 0.2748, 0.25, 0.582], ["O", "2e", 0.4662, 0.25, 0.36], ["O", "2e", 0.7881, 0.25, 0.9628], ["O", "2e", 0.966, 0.25, 0.3579]], "relaxed_in": "r²SCAN+U (U = 1 eV on V)", "starting_structure": "a calculated one from the Alexandria database"}, "ground_state": {"method": "r²SCAN+U", "program": "dft", "energy_above_hull_meV_per_atom": 114, "magnetic_order": "antiferromagnetic"}, "notes_on_the_results": {"notes": ["The second strongest line, at 493 cm⁻¹, is 89% as strong as the strongest, so a small error could make them change places.", "The Born charges, as means over directions and each element's atoms, are 3.01 for Ga, 3.06 for V and −2.02 for O. A line's dipole needn't follow from the mean Born charges, since their principal values run from 2.47 to 3.74 for Ga, from 1.79 to 3.74 for V and from −2.54 to −1.25 for O.", "The remaining notes are on the crystal's structure and ground state.", "The crystal lies 114 meV per atom above another structure of this formula, one from our own calculations in space group C2/c."]}, "run_times": {"this_property": ["r²SCAN+U finite-difference Γ-point phonons with their ground state (20 atoms, 72 k-points, spin-polarised): 16 min on 16 vCPUs (Intel Xeon).", "r²SCAN+U single point with Berry-phase polarisation, 31 runs (20 atoms, 120 k-points, spin-polarised): 24 to 98 s each on 16 vCPUs (Intel Xeon), summing to 29 min.", "HSE06 single point (20 atoms, 24 k-points, spin-polarised): 5.0 min on 16 vCPUs (Intel Xeon).", "HSE06 DFPT permittivity and Born charges with their ground state (20 atoms, 24 k-points, further k-points of its own for the field's response, spin-polarised): 5.8 min on 32 vCPUs (Intel Xeon).", "Together these used 16 vCPU-hours."]}}